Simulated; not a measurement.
{"formula": "Ca3MgTe4", "space_group": "P4/mmm", "property": "surface energy and band edges", "of": {"face": "(1 1 1)", "termination": "half a plane of MgTe, with CaTe at 0.74 Å beneath it as cut"}, "method": {"name": "r²SCAN+rVV10 on a slab, with HSE06 for the band edges that are marked so", "program": "dft", "known_error": "In our tests on ten faces, ionisation energies were on average 0.4 eV off in HSE06 and 0.8 in r²SCAN, and up to 1.1 and 1.7 too low (MgO), and seven faces' affinities 0.3 and 0.4 eV off on average, and up to 0.9 and 1.2; the surface energy is untested."}, "notes": ["The cut leaves half of one plane on each side, and a face that ends in a whole plane can have very different values.", "The cut breaks 8.7 Ca–Te (3.07 to 3.13 Å) and 3.7 Mg–Te (3.00 to 3.13 Å) bonds per nm², for the two new faces together.", "The slab is bare and stoichiometric. A learned potential (PET-OMat) chose its cut and starting positions, from which r²SCAN+rVV10 relaxed it, with its middle held. A reconstruction may have been missed.", "The remaining notes are on the crystal's structure and ground state.", "The gap in r²SCAN+rVV10 is typically 20 to 30% too narrow, by our tests.", "With spin–orbit coupling a gap in r²SCAN+rVV10 is usually too narrow, so it needn't be nearer the real one than the gap without."], "values": {"surface_energy_J_per_m2": 0.53, "ionisation_energy_eV": 4.82, "electron_affinity_eV": 2.97, "ionisation_energy_hse06_eV": 4.98, "electron_affinity_hse06_eV": 2.9, "gap_at_face_eV": 1.84, "tensile_surface_stress_averaged_over_directions_N_per_m": 0.6, "outer_atoms_move_out_from_slab_middle_A": {"Mg": -0.56, "Te": -0.13}}, "structure": {"cell": {"a": 4.432, "c": 12.46}, "sites": [["Ca", "1a", 0, 0, 0], ["Ca", "2h", 0.5, 0.5, 0.2533], ["Mg", "1b", 0, 0, 0.5], ["Te", "1c", 0.5, 0.5, 0], ["Te", "1d", 0.5, 0.5, 0.5], ["Te", "2g", 0, 0, 0.259]], "relaxed_in": "r²SCAN+rVV10", "starting_structure": "a calculated one from the Alexandria database", "slab": {"atoms": 96, "thickness_A": 18.2, "surface_cell": {"a": 6.27, "b": 25.7, "gamma": 90.0}}}, "ground_state": {"method": "r²SCAN+rVV10", "program": "dft", "energy_above_hull_meV_per_atom": 36, "magnetic_order": "none"}, "notes_on_the_results": {"notes": ["The values leave out spin–orbit coupling, which takes the crystal's gap from 1.84 to 1.57 eV, and can move both band edges.", "Another cut of this face gives 0.52 J/m², as the mean of its two sides."]}, "run_times": {"this_property": ["The learned potential PET-OMat, first guess at the structure, which DFT may not use (8 atoms): 10 s on 4 vCPUs (AMD EPYC).", "The learned potential PET-OMat, screening and relaxations of candidate slabs, 3 runs (at most 128 atoms): from 30 s (1 face) to 4.5 min (14 faces) on 16 vCPUs (AMD EPYC), summing to 6.5 min.", "r²SCAN+rVV10 single point, 10 runs (cell with vacuum): from 14 s (32 atoms, 8 k-points) to 91 s (96 atoms, 4 k-points) on 16 vCPUs, summing to 7.4 min.", "r²SCAN+rVV10 single point, 13 runs: from 9 s (8 atoms, 50 k-points) to 44 s (32 atoms, 2 k-points, cell with vacuum) on 4 vCPUs (Intel Xeon), summing to 5.4 min.", "r²SCAN+rVV10 relaxation in a fixed cell, 9 runs (cell with vacuum): from 11 s (16 atoms, 16 k-points, 4 steps) to 65 s (48 atoms, 9 k-points, 5 steps) on 16 vCPUs, summing to 6.0 min.", "r²SCAN+rVV10 relaxation in a fixed cell (8 atoms, 16 k-points, cell with vacuum, 4 steps): 24 s on 4 vCPUs (Intel Xeon).", "r²SCAN+rVV10 single point with band energies, 5 runs (cell with vacuum): from 9 s (16 atoms, 25 k-points, bands at 23 k-points) to 2.4 min (32 atoms, 15 k-points, bands at 26 k-points) on 16 vCPUs, summing to 7.0 min.", "r²SCAN+rVV10 single point with band energies (8 atoms, 36 k-points, bands at 1 k-point): 9 s on 4 vCPUs (Intel Xeon).", "HSE06 single point with band energies (8 atoms, 36 k-points, bands at 2 k-points): 7 s on 16 vCPUs (AMD EPYC).", "HSE06 single point, 5 runs (cell with vacuum): from 12 s (8 atoms, 9 k-points) to 1.9 min (64 atoms, 2 k-points) on 16 vCPUs, summing to 3.4 min.", "Together these used 8.5 vCPU-hours.", "These runs were for 5 cuts of its faces together."]}}